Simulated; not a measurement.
{"conductor": "Ni3Si (L12)", "grain_boundary": "asymmetric 50.1° boundary (2 -3 0)/(-2 8 -7) (Σ39)", "series": ["Asymmetric high-angle grain boundaries in Ni3Si (L12)", "The asymmetric 50.1° boundary (2 -3 0)/(-2 8 -7) (Σ39) in cubic conductors"], "method_of_the_energies": "Plane-wave PAW DFT in our DFT code, at 0 K, without vibrations or spin–orbit coupling. The periodic cell has 408 atoms, and two boundaries about 17 Å apart, which an inversion makes alike. r²SCAN relaxed its atoms (to 0.015 eV/Å, on a coarser mesh, and without the program's test for saddles) and its third vector. The energies are single points on a mesh of 16 k-points in the whole zone, in a single layer along the normal, with a Gaussian smearing of 0.15 eV extrapolated to none, and with the search for lower electronic states on. Those in PBEsol and RPBE are on r²SCAN's structures, scaled evenly to each method's own bulk volume. The plane waves fade out smoothly around 480 eV in r²SCAN, 450 eV in PBEsol and 450 eV in RPBE. The boundary's energy is the excess over the perfect crystal, on the same k-points in the plane, so that much of their error cancels.", "method_of_the_resistance": "Landauer transmission at zero bias between two semi-infinite perfect crystals, from plane-wave PAW DFT in our DFT code, in r²SCAN, PBEsol and LAK (the meta-GGA of Lebeda, Aschebrock and Kümmel), all on one structure. The junction's potential comes from a slab of 582 atoms, with about 15 Å or more of each crystal, k-points that span 38 Å or more, a Gaussian smearing of 0.1 eV and no search for lower electronic states. Each crystal's potential comes from a bulk run of its own. The plane waves fade out smoothly around 480 eV in r²SCAN, 360 eV in PBEsol and 570 eV in LAK. The conductance per area, G, is averaged over the electrons' energies at 300 K, with the atoms at rest, and is summed over 42 inequivalent k-points in r²SCAN, on a fixed mesh of 10×8. With G₁ and G₂ the perfect crystals' ballistic conductances, the specific resistance is 1/G − (1/G₁ + 1/G₂)/2, a formula that takes the arriving electrons' directions to be randomised. 1 fΩ m² is 10⁻¹⁵ Ω m². The junction is one boundary of the periodic cell, cut midway to the next on each side, and not relaxed again. The program's second, refined self-consistent run was left out.", "structure_found_by": "Learned potentials only proposed the structures. 4 independent searches, and one more from their best, made 6,256 trials on the learned PET-MAD-XS, many with annealing, that varied the grains' slide and the boundary's number of atoms, and exchanged unlike atoms, at the crystal's own composition. The learned PET-MAD ranked the best, and another learned potential annealed the lowest again. r²SCAN relaxed 20 candidates, and this is the lowest that ended soundly, as the relaxation's mesh ranked them. No larger repeat was tried, and the search kept the boundary to a layer about 10 Å thick.", "tests": "These tests began from our usual meshes, which have a single layer of k-points along the normal. We tested one randomly drawn high-angle boundary in each of nine conductors, in r²SCAN. Grains about 1.7 times as thick changed the energy by at most 3%. Outside MoSi2, they changed the resistance by 4% in Cu and by under 2% in the rest. In six, 18 Å of each crystal in place of 11, and a finer sum over k-points, each changed the resistance by under 1%. MoSi2's changed by 7% with a longer slab and by 2% with a finer sum. Searches twice as long, from other seeds, changed the energy by at most 1.9% for eight boundaries in elemental metals and eight in compounds, but two of their resistances by 5 and 9%. For one boundary each in CoAl, RhAl, IrAl, NiSi and NiSi2, 22 Å of each crystal in place of 15 changed the resistance by at most 0.4%, though a crystal's potential had strayed by up to 0.5 eV. On 15 ordered grain boundaries in 11 conductors, 25 Å of each crystal in the slab changed the resistance by at most 0.5%. As a second code, SIESTA with TBtrans repeated 21 of our smaller general boundaries and faults in PBEsol, on the same structures and by the same formula. Of those, 9 had guests, and all were drawn at random. Our DFT code's whole resistance differed from SIESTA's by a median 0.9%, and by at most 19%.", "lab_check": "We found no usable measurement of the resistance of a boundary or fault in such a compound. On elemental metals' clean boundaries this method missed its lab check, as in earlier studies, since real polycrystals resisted up to several times as much. These energies haven't been compared with measurements.", "geometry": {"chosen": "At random, from the boundaries with unlike planes on the two sides that fit a small periodic cell, are turned by over 15° and lie over 10° from a symmetric one, leaving out those near Σ3 to Σ11. It stands for a general boundary, but isn't a draw from a real film's.", "lower grain": {"plane": "(2 -3 0)", "along_x": "[0 0 -1]"}, "upper grain": {"plane": "(-2 8 -7)", "along_x": "[-1 -2 -2]"}, "disorientation_deg": 50.1, "that_smallest_equivalent_rotation's_axis_from_the_boundary's_normal_deg": 90, "sigma": 39, "largest_strain_of_either_grain_in_the_plane_percent": 0.0, "r²SCAN_lattice_constants_A": [3.464, 3.464, 3.464]}, "energy_J_m2": {"r²SCAN": 1.5, "PBEsol": 1.52, "RPBE": 1.21}, "resistance": {"r²SCAN": {"specific_resistance_fOhm_m2": 8.03, "conductance_per_fOhm_m2": 0.0893, "perfect_crystal's_ballistic_conductance_per_fOhm_m2": {"lower grain": 0.314, "upper grain": 0.318}, "percent_of_channels_reflected": {"lower grain": 71.6, "upper grain": 71.9}, "percent_that_must_reflect_for_want_of_a_channel_at_the_same_wavevector_of_this_cell": {"lower grain": 14.0, "upper grain": 15.0}, "change_in_the_resistance_on_every_other_k_point_percent": 2.8}, "PBEsol": {"specific_resistance_fOhm_m2": 9.07, "conductance_per_fOhm_m2": 0.07977, "perfect_crystal's_ballistic_conductance_per_fOhm_m2": {"lower grain": 0.287, "upper grain": 0.291}, "percent_of_channels_reflected": {"lower grain": 72.2, "upper grain": 72.5}, "percent_that_must_reflect_for_want_of_a_channel_at_the_same_wavevector_of_this_cell": {"lower grain": 15.0, "upper grain": 16.0}, "change_in_the_resistance_on_every_other_k_point_percent": 2.5}, "LAK": {"specific_resistance_fOhm_m2": 6.81, "conductance_per_fOhm_m2": 0.1032, "perfect_crystal's_ballistic_conductance_per_fOhm_m2": {"lower grain": 0.345, "upper grain": 0.349}, "percent_of_channels_reflected": {"lower grain": 70.1, "upper grain": 70.5}, "percent_that_must_reflect_for_want_of_a_channel_at_the_same_wavevector_of_this_cell": {"lower grain": 15.0, "upper grain": 16.0}, "change_in_the_resistance_on_every_other_k_point_percent": 2.5}}, "its_range_across_methods_as_percent_of_their_mean": 28.4, "resistivity_that_one_such_boundary_across_a_line_every_10_nm_would_add_uOhm_cm": {"r²SCAN": 80.3, "PBEsol": 90.7, "LAK": 68.1}, "resistance_over_that_of_a_wall_that_scatters_every_electron_at_random": {"r²SCAN": 2.5, "PBEsol": 2.6, "LAK": 2.4}, "copper_by_the_same_methods": {"of": "the same boundary", "specific_resistance_fOhm_m2": {"r²SCAN": 0.241, "PBEsol": 0.239, "LAK": 0.248}, "this_one's_over_that": {"r²SCAN": 33, "PBEsol": 38, "LAK": 27}}, "another_form_of_this_boundary": {"about": "In r²SCAN, the highest form on which one of the searches ended, as the relaxation's mesh ranked them.", "energy_J_m2": 1.55, "specific_resistance_fOhm_m2": 7.93}, "the_boundary": {"about": "In r²SCAN, against the perfect crystal with as many atoms. An atom is disturbed if its dozen or so nearest neighbours lie, as a root mean square, over 0.24 Å from their places on either side, where one of the wrong element counts as missing.", "repeat's_area_A2": 129.8, "excess_volume_A3_per_A2": 0.23, "disturbed_atoms_per_nm2": 55.5, "thickness_of_their_layer_A": 7.6, "change_in_pairs_within_2.96_A_per_nm2": {"Si–Si": 1.5, "Si–Ni": -15.4, "Ni–Ni": 2.3}, "shortest_distances_A": {"Si–Si": {"here": 2.85, "in_the_bulk": 3.46}, "Si–Ni": {"here": 2.15, "in_the_bulk": 2.45}, "Ni–Ni": {"here": 2.28, "in_the_bulk": 2.45}}, "roomiest_hole's_distance_to_its_atoms_A": {"here": 1.96, "in_the_bulk": 1.73}}, "structure": {"repeat_in_the_plane_A": [[10.3924, 0.0, 0.0], [-3.4641, 12.4901, 0.0]], "lower_crystal": {"fills_the_heights_below_A": -0.24, "vectors_A": [[-3.4641, 0.0, 0.0], [0.0, -12.4901, 0.0], [0.0, -4.8039, 0.9608]], "atoms_A": [["Si", 5.196, 6.245, 0.0], ["Ni", 3.464, 7.206, -1.441], ["Ni", 5.196, 8.647, -0.48], ["Ni", 3.464, 7.686, 0.961]]}, "atoms_between_A": [["Ni", -0.008, 12.464, -0.029], ["Si", 5.188, 6.243, -0.008], ["Si", -1.732, 6.245, 0.0], ["Ni", 0.0, 0.0, 0.0], ["Si", 1.741, 6.247, 0.008], ["Ni", 6.937, 0.026, 0.029], ["Ni", 3.467, 10.104, 0.391], ["Ni", 6.922, 10.084, 0.445], ["Ni", 0.008, 10.076, 0.457], ["Ni", 5.186, 3.851, 0.507], ["Ni", 8.666, 3.844, 0.511], ["Ni", 1.733, 3.848, 0.517], ["Ni", 6.933, 7.662, 0.917], ["Si", 8.658, 1.444, 0.968], ["Ni", -0.001, 7.686, 0.97], ["Ni", 3.465, 7.72, 0.975], ["Si", 5.193, 1.445, 0.984], ["Si", 1.732, 1.447, 0.989], ["Ni", 1.734, 11.541, 1.411], ["Ni", -1.722, 11.528, 1.424], ["Ni", 6.936, 5.279, 1.429], ["Ni", 3.452, 5.3, 1.429], ["Ni", 5.187, 11.527, 1.432], ["Ni", 0.007, 5.288, 1.492], ["Si", -1.723, 9.118, 1.866], ["Si", 5.198, 9.124, 1.882], ["Si", 1.725, 9.114, 1.887], ["Ni", 6.914, 2.865, 1.928], ["Ni", 0.013, 2.896, 1.967], ["Ni", 3.452, 2.929, 2.029], ["Ni", 3.467, 0.494, 2.379], ["Ni", 5.179, 6.708, 2.381], ["Ni", 0.0, 0.484, 2.404], ["Ni", 1.736, 6.737, 2.405], ["Ni", -1.712, 6.717, 2.427], ["Ni", 6.914, 0.458, 2.472], ["Ni", 3.428, 10.493, 2.795], ["Ni", 6.942, 10.577, 2.831], ["Ni", 0.034, 10.545, 2.834], ["Si", 5.191, 4.327, 2.892], ["Si", 8.661, 4.334, 2.896], ["Si", 1.724, 4.319, 2.936], ["Ni", 6.926, 8.172, 3.278], ["Ni", 8.667, 1.925, 3.348], ["Ni", 5.187, 1.942, 3.415], ["Ni", 1.717, 1.904, 3.42], ["Ni", -0.005, 8.135, 3.421], ["Ni", 3.492, 8.118, 3.425], ["Ni", 6.913, 5.781, 3.797], ["Si", 5.192, 12.013, 3.8], ["Si", -1.746, 12.032, 3.809], ["Si", 1.722, 12.028, 3.83], ["Ni", 3.409, 5.681, 3.865], ["Ni", 0.072, 5.758, 3.947], ["Ni", -1.725, 9.587, 4.221], ["Ni", 5.211, 9.648, 4.252], ["Ni", 6.943, 3.376, 4.301], ["Ni", 1.727, 9.513, 4.327], ["Ni", 0.017, 3.384, 4.411], ["Ni", 3.358, 3.317, 4.553], ["Si", 5.239, 7.228, 4.736], ["Si", 1.774, 7.151, 4.745], ["Ni", 3.492, 0.914, 4.795], ["Ni", -0.065, 0.95, 4.85], ["Si", -1.713, 7.166, 4.858], ["Ni", 6.957, 1.035, 4.922], ["Ni", 3.42, 11.123, 5.115], ["Ni", -0.028, 11.076, 5.178], ["Ni", 6.948, 11.048, 5.222], ["Ni", 5.202, 4.747, 5.224], ["Ni", 8.608, 4.847, 5.246], ["Ni", 1.74, 4.784, 5.605], ["Ni", 6.961, 8.602, 5.647], ["Si", 8.642, 2.36, 5.659], ["Si", 5.178, 2.476, 5.755], ["Si", 1.539, 2.377, 5.842], ["Ni", 3.649, 8.796, 5.859], ["Ni", -0.15, 8.679, 5.936], ["Ni", 6.809, 6.215, 6.171], ["Ni", 3.744, 6.36, 6.215], ["Ni", 1.713, 0.045, 6.24], ["Ni", 5.206, 12.308, 6.289], ["Ni", 5.294, 0.157, 6.402], ["Si", 1.628, 10.283, 6.425], ["Si", -1.786, 10.194, 6.456], ["Ni", -0.142, 6.182, 6.483], ["Si", 5.54, 10.022, 6.717], ["Ni", 6.965, 3.788, 6.722], ["Ni", 1.762, 7.618, 6.919], ["Ni", -0.484, 3.718, 6.92], ["Ni", 3.352, 1.694, 7.052], ["Ni", 3.959, 4.145, 7.282], ["Ni", -2.068, 7.636, 7.376], ["Ni", -0.059, 1.293, 7.38], ["Ni", 3.533, 10.768, 7.477], ["Ni", 5.652, 7.857, 7.566], ["Ni", 0.019, 11.606, 7.589], ["Ni", 7.866, 1.661, 7.684], ["Si", 2.068, 5.521, 7.689], ["Si", 8.486, 5.274, 7.759], ["Ni", 7.202, 11.32, 7.921], ["Ni", 1.593, 3.366, 7.949], ["Ni", 5.516, 2.303, 8.015], ["Si", 3.498, 8.51, 8.159], ["Ni", -1.047, 9.673, 8.401], ["Ni", 1.32, 9.398, 8.415], ["Ni", 6.395, 5.63, 8.47], ["Si", 5.069, 12.105, 8.599], ["Si", -0.201, 7.562, 8.607], ["Ni", 4.111, 6.323, 8.641], ["Ni", 6.228, 0.096, 8.831], ["Ni", 0.131, 5.198, 8.964], ["Ni", 1.807, 1.35, 8.985], ["Si", 4.019, 0.812, 9.029], ["Ni", 5.348, 9.818, 9.056], ["Si", -0.714, 2.672, 9.096], ["Ni", 7.365, 3.455, 9.211], ["Ni", 1.859, 7.123, 9.32], ["Ni", 7.452, 8.814, 9.36], ["Si", 4.979, 4.086, 9.457], ["Ni", 8.426, 6.493, 9.731], ["Ni", 2.663, 4.811, 9.763], ["Ni", 3.129, 10.339, 9.769], ["Ni", -1.393, 11.702, 9.783], ["Ni", 0.916, 11.19, 9.824], ["Ni", 10.249, 0.329, 9.922], ["Si", 6.083, 7.223, 10.088], ["Ni", 7.973, 1.244, 10.134], ["Ni", 3.907, 8.094, 10.372], ["Ni", 5.66, 1.889, 10.38], ["Ni", 3.34, 2.631, 10.398], ["Ni", 0.98, 3.276, 10.511], ["Ni", -0.695, 9.55, 10.714], ["Si", 1.592, 8.925, 10.735], ["Si", 7.296, 10.587, 10.753], ["Ni", 9.089, 4.249, 10.76], ["Ni", 5.0, 11.382, 10.912], ["Ni", 6.778, 5.072, 10.918], ["Ni", 4.491, 5.818, 11.044], ["Ni", -0.044, 7.237, 11.105], ["Si", 2.71, 12.161, 11.187], ["Ni", 3.817, 0.433, 11.344], ["Si", 1.577, 1.18, 11.41], ["Ni", 2.287, 6.588, 11.511], ["Ni", 5.729, 9.091, 11.568], ["Ni", 8.005, 8.135, 11.618], ["Ni", 9.656, 2.018, 11.626], ["Si", 7.359, 2.877, 11.755], ["Ni", 5.027, 3.625, 11.907], ["Ni", 3.391, 9.824, 12.058], ["Si", 2.706, 4.356, 12.088], ["Ni", 1.009, 10.681, 12.168], ["Ni", 0.485, 5.128, 12.172], ["Ni", -1.333, 11.418, 12.194], ["Si", 8.535, 5.983, 12.279], ["Ni", 6.757, 12.266, 12.372], ["Ni", 6.155, 6.836, 12.523], ["Ni", 7.903, 0.598, 12.55], ["Ni", 5.594, 1.381, 12.759], ["Si", 3.903, 7.626, 12.782], ["Ni", 3.302, 2.195, 12.886], ["Ni", 1.511, 8.404, 12.947], ["Ni", 1.004, 2.933, 13.02], ["Si", -0.753, 9.18, 13.042], ["Ni", 7.343, 10.003, 13.152], ["Ni", 9.087, 3.792, 13.193], ["Ni", 6.759, 4.599, 13.335], ["Si", 5.063, 10.842, 13.362], ["Ni", 4.409, 5.385, 13.485], ["Ni", 2.749, 11.624, 13.564], ["Ni", -0.239, 6.938, 13.692], ["Si", 0.423, 12.422, 13.726], ["Ni", 1.59, 0.704, 13.812], ["Ni", 2.08, 6.179, 13.823], ["Si", 9.654, 1.531, 13.998], ["Ni", 7.88, 7.767, 14.003], ["Ni", 5.59, 8.612, 14.107], ["Ni", 7.344, 2.347, 14.152], ["Si", 5.034, 3.152, 14.319], ["Ni", 3.287, 9.367, 14.389], ["Ni", 2.708, 3.934, 14.506], ["Ni", 1.012, 10.186, 14.543], ["Ni", -1.299, 10.956, 14.59], ["Si", 0.408, 4.715, 14.6], ["Ni", 8.49, 5.53, 14.781], ["Ni", 6.786, 11.767, 14.791], ["Si", 6.183, 6.332, 14.942], ["Ni", 7.941, 0.099, 14.966], ["Ni", 3.906, 7.127, 15.141], ["Ni", 5.623, 0.895, 15.146], ["Ni", 3.303, 1.691, 15.286], ["Si", 1.583, 7.936, 15.339], ["Ni", -0.706, 8.703, 15.398], ["Ni", 0.992, 2.467, 15.428], ["Si", 7.346, 9.522, 15.572], ["Ni", 9.082, 3.284, 15.591], ["Ni", 6.77, 4.09, 15.752], ["Ni", 5.046, 10.334, 15.771], ["Ni", 4.47, 4.884, 15.911], ["Si", 2.732, 11.139, 15.959], ["Ni", 0.407, 11.943, 16.108], ["Ni", 2.189, 5.69, 16.168], ["Ni", -0.127, 6.473, 16.171], ["Si", 1.577, 0.245, 16.228], ["Ni", 7.933, 7.291, 16.378], ["Ni", 9.664, 1.037, 16.403], ["Si", 7.349, 1.845, 16.564], ["Ni", 5.617, 8.09, 16.564]], "upper_crystal": {"fills_the_heights_above_A": 16.644, "vectors_A": [[-10.3924, 0.0, 0.0], [3.4641, -12.4901, 0.0], [-4.6188, 1.6013, 0.3203]], "atoms_A": [["Si", 7.349, 1.845, 16.564], ["Ni", 5.039, 2.646, 16.724], ["Ni", 5.617, 0.404, 17.525], ["Ni", 5.617, 0.884, 15.123]]}}, "run_times": ["r²SCAN relaxation of the bulk, in our DFT code (4 atoms): 7 s on one H100.", "search for the boundary's low forms, on the learned potentials PET-MAD-XS and PET-MAD, 5 runs: 9,199 to 9,679 s each on 32 vCPUs (AMD EPYC, Intel Xeon).", "anneals by molecular dynamics, and relaxations with a learned potential, and not DFT, 3 runs (392 to 408 atoms): 1,188 to 1,192 s each on one shared H100.", "r²SCAN relaxation of a form of the boundary, in our DFT code, 20 runs (372 to 408 atoms): 18 to 45 s each on one H100.", "r²SCAN single points of the grains' perfect crystals, in our DFT code, 2 runs (4 atoms): 20 to 32 s each on one H100.", "r²SCAN single point of the bicrystal, in our DFT code, 2 runs (396 to 408 atoms): 174 to 232 s each on one H100.", "PBEsol relaxation of the bulk, in our DFT code (4 atoms): 9 s on 16 vCPUs (AMD EPYC 9755).", "PBEsol single point of the bicrystal, in our DFT code (408 atoms): 78 s on one H100.", "PBEsol single points of the grains' perfect crystals, in our DFT code (4 atoms): 15 s on one H100.", "RPBE relaxation of the bulk, in our DFT code (4 atoms): 12 s on 16 vCPUs (AMD EPYC 9755).", "RPBE single point of the bicrystal, in our DFT code (408 atoms): 66 s on one H100.", "RPBE single points of the grains' perfect crystals, in our DFT code (4 atoms): 13 s on one H100.", "r²SCAN transmission in our DFT code, 2 runs (576 to 582 atoms): 550 to 559 s each on one H100.", "PBEsol transmission in our DFT code (582 atoms): 545 s on one H100.", "LAK transmission in our DFT code (582 atoms): 1,031 s on one H100."]}